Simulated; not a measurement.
{"formula": "La2CoN2", "space_group": "I4/mmm", "property": "electric field gradients and quadrupole couplings", "method": {"name": "r²SCAN", "program": "dft", "known_error": "In our tests on 74 crystals, none a known magnet or with a U, 83 quadrupole couplings lay typically 10% from the measured ones, but small ones can be far off, and in four salts with nearly degenerate d orbitals Fe's Mössbauer splittings were mostly 1.6 to 3 times too large."}, "notes": ["The gradients are for atoms at rest. Vzz is the tensor's principal value of largest size. A coupling is the size of eQVzz/h, for the isotope's tabulated quadrupole moment Q (Stone, IAEA, INDC(NDS)-0833, 2021).", "The gradients are those of the magnetic state, whose order, uneven filling of the orbitals or slight distortion can give a site a gradient or an asymmetry that the structure's symmetry forbids. Where it makes a site's atoms differ, the largest is given. An NQR line leaves out the hyperfine field of that order, which would split it.", "The remaining notes are on the crystal's structure and ground state.", "r²SCAN can give a metal moments that are too large, or that the real one lacks, and can choose the wrong order.", "r²SCAN puts the magnetic metals Cr, Fe and Co too low in energy beside many of their compounds, so this crystal's energy above the hull may be too high."], "caution": "Some of these results are doubtful; see the notes after them.", "structure": {"cell": {"a": 3.792, "c": 11.984}, "sites": [["La", "4e", 0, 0, 0.3562], ["Co", "2a", 0, 0, 0], ["N", "4e", 0, 0, 0.1518]], "relaxed_in": "r²SCAN", "starting_structure": "a calculated one from the Alexandria database"}, "values": {"sites": {"La": {"Vzz_1e21_V_per_m2": 15.9, "asymmetry": 0.09, "isotope": "139La", "quadrupole_coupling_size_MHz": 79.1, "highest_NQR_line_MHz": 16.9}, "Co": {"Vzz_1e21_V_per_m2": 2.0, "asymmetry": 0.22, "Vzz_axis": "at right angles to c", "isotope": "59Co", "quadrupole_coupling_size_MHz": 20.3, "highest_NQR_line_MHz": 4.32}, "N": {"Vzz_1e21_V_per_m2": -0.84, "asymmetry": 0.22, "isotope": "14N", "quadrupole_coupling_size_MHz": 0.414, "highest_NQR_line_MHz": 0.333}}}, "ground_state": {"method": "r²SCAN", "program": "dft", "energy_above_hull_meV_per_atom": 57, "magnetic_order": "antiferromagnetic", "kind_of_order_is_decided_in_this_method": false}, "notes_on_the_results": {"notes": ["By Löwdin's projections, Co's d orbitals hold 7.61 electrons, and dxy + dx²−y² − (dxz + dyz)/2 − dz² is −0.37, with z along the axis of Vzz. These counts move charge from anions to cations, so they compare only between sites with like neighbours, and to about 0.03 electron. A positive imbalance makes Vzz more positive, but uneven p orbitals, which aren't counted, often outweigh it.", "At La and N, a coarser mesh of k-points may change the gradient by up to a quarter, or by 0.04 × 10²¹ V/m² where it is small.", "The remaining notes are on the crystal's structure and ground state.", "The magnetic order is undecided, since the lowest states are too close to rank with confidence.", "A non-collinear magnetic order, of which none was calculated, is likely to be lower."]}, "run_times": {"this_property": ["r²SCAN single point with electric field gradients, 2 runs (10 atoms, spin-polarised): 28 s (1,152 k-points) and 38 s (2,304 k-points) on 16 vCPUs (AMD EPYC).", "r²SCAN single point (10 atoms, 512 k-points, spin-polarised): 1.7 min on 16 vCPUs (AMD EPYC).", "Together these used 45 vCPU-minutes."]}}